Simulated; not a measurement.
{"formula": "FeV3O8", "space_group": "P-1", "property": "band gap", "method": {"name": "HSE06, without phonons or spin–orbit coupling", "program": "dft", "known_error": "In our tests on 44 magnetic insulators of 3d metals, HSE06 missed the measured gap, mostly an edge of absorption, by 0.7 eV on average, and was usually too wide."}, "notes": ["Whether the gap is direct is judged in the zone of the magnetic cell, which is twice as large as the crystal's primitive cell and folds its bands.", "HSE06 can hold up moments and open a false gap in a compound that is really a metal, as many with one d electron or a mixed valence are.", "The remaining notes are on the crystal's structure and ground state.", "r²SCAN+U can choose the wrong magnetic order, or give one to a crystal that really has none."], "structure": {"cell": {"a": 6.271, "b": 7.445, "c": 7.462, "alpha": 60.14, "beta": 67.25, "gamma": 84.9}, "sites": [["Fe", "2i", 0.0911, 0.2969, 0.0067], ["V", "2i", 0.0892, 0.7913, 0.4923], ["V", "2i", 0.3069, 0.0603, 0.6674], ["V", "2i", 0.3056, 0.5563, 0.154], ["O", "2i", 0.0077, 0.052, 0.3039], ["O", "2i", 0.0066, 0.5549, 0.7954], ["O", "2i", 0.2175, 0.6868, 0.3252], ["O", "2i", 0.2339, 0.2789, 0.4222], ["O", "2i", 0.2374, 0.1837, 0.8116], ["O", "2i", 0.2441, 0.7926, 0.9093], ["O", "2i", 0.3956, 0.408, 0.9554], ["O", "2i", 0.3948, 0.8999, 0.4539]], "relaxed_in": "r²SCAN+U (U = 2.5 eV on Fe and 1 eV on V)", "starting_structure": "a calculated one from the Alexandria database"}, "values": {"band_gap_eV": 2.29, "gap_type": "indirect", "least_direct_gap_eV": 2.37, "sizes_of_the_largest_moments_within_atomic_spheres_μB": {"Fe": 3.97, "V": 0.74, "O": 0.16}}, "ground_state": {"method": "r²SCAN+U", "program": "dft", "energy_above_hull_meV_per_atom": 18, "band_gap_eV": 0.99, "magnetic_order": "antiferromagnetic"}, "run_times": {"this_property": ["HSE06 single point with band energies (48 atoms, 18 k-points, bands at 6 k-points, spin-polarised): 1.7 min on 32 vCPUs (AMD EPYC)."]}}